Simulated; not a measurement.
{"material": "amorphous Al₇₄Hf₂₆ oxide", "family": "amorphous high-κ oxides", "design": {"base": "Al", "second": "Hf", "second_percent": 26, "third": null, "third_percent": 0, "fourth": null, "fourth_percent": 0, "nitrogen": 0}, "nominal_atomic_percent": {"Al": 28.14, "Hf": 9.89, "O": 61.98}, "method": "One cell of this glass, which learned potentials quenched from the melt and DFT then relaxed. One cell's values scatter about the glass's. Springs kept the hot anions from pairing. So fast a quench leaves more disorder than a real glass has, and the composition may really crystallise or unmix. VASP then calculated the cells in r²SCAN+rVV10 at one k-point, without spin. A cell counts as relaxed if no force is over 0.15 eV/Å. A learned potential proposes how the ions follow a strain or a field, and directions in which it slides are pinned. That can leave one cell's modulus a fifth too high. The moduli are Voigt's averages, an upper bound. Neighbours are counted within 1.32 times the cation's usual distance to its three nearest anions, and their means are over the cations. The mean bond length averages each kind of bond's median. The formation energy is from the elements' crystals and molecules, whose runs had their own cutoff and k-meshes, with no correction. The electrons' responses are plain r²SCAN's. The spectrum is of independent electrons on a finer mesh, with the empty bands raised by HSE06's shift. Tauc's line is fitted where α is 30,000 to 200,000 per cm, and no gap is given where it ends well below the cells' lowest transitions. The index is at 633 nm, from ε∞ in a finite field, with that spectrum's dispersion.", "check_against_measurements": {"summary": "Against measurements on dense films and bulk glasses of oxides and oxynitrides, this method's mean error, and its root-mean-square error in a change, were: density 1% low and 5% (45 cases); Young's modulus 18% low and 21% (29 cases); index 1% high and 3% (34 cases); dielectric constant κ 3% low and 37% (76 cases); Tauc gap 13% low and 23% (31 cases, and 1 with no value). Over amorphous materials of all sorts, they were 1% high and 2% for 50 bond lengths, and 1% high and 13% for 53 coordination numbers. No formation energy or thermal conductivity was compared.", "properties": {"density": {"bar": "met", "least_change_taken_as_resolved": "12%"}, "Young's modulus": {"bar": "missed, with an error in a change of 21% (23% among films), against a bar of 11% and 64% for predicting no change", "least_change_taken_as_resolved": "26%"}, "refractive index": {"bar": "missed, with an error in a change of 4.1% among films, against a bar of 3.5% and 19% for predicting no change", "least_change_taken_as_resolved": "7%"}, "dielectric constant κ": {"bar": "missed, with an error in a change of 37% (45% among films), against a bar of 15% and 90% for predicting no change", "least_change_taken_as_resolved": "57%"}, "Tauc gap": {"bar": "missed, with an error in a change of 23%, against a bar of 9% and 39% for predicting no change", "least_change_taken_as_resolved": "26%"}, "mean bond length": {"bar": "missed, with an error in a change of 2.7% among films, against a bar of 2% and 22% for predicting no change", "least_change_taken_as_resolved": "4%"}, "mean coordination number": {"bar": "missed, with an error in a change of 13% (15% among films), against a bar of 10% and 69% for predicting no change", "least_change_taken_as_resolved": "17%"}}}, "atoms_in_the_cell": {"Al": 28, "Hf": 10, "O": 62}, "density_g_per_cm3": 5.31, "youngs_modulus_gpa": 146.671, "mean_coordination": 5.105, "mean_bond_length_angstrom": 1.907, "formation_energy_ev_per_atom": -3.35, "bulk_modulus_gpa": 134.316, "shear_modulus_gpa": 55.641, "failures": [], "structure_from_the_learned_potential": {"cubic_cell_side_angstrom": 10.34, "positions_angstrom": {"Al": [[2.592, 4.061, 6.447], [6.937, 7.421, 1.92], [9.511, 2.683, 6.045], [6.438, 8.459, 9.409], [8.764, 9.352, 1.041], [4.018, 1.327, 4.826], [8.361, 1.901, 0.795], [1.428, 2.669, 4.209], [0.466, 3.649, 1.534], [5.173, 7.742, 4.144], [5.781, 0.816, 7.741], [2.658, 7.969, 8.354], [4.128, 0.079, 10.107], [7.244, 9.064, 5.96], [5.663, 3.916, 7.621], [8.642, 4.71, 2.693], [4.694, 6.271, 7.878], [1.591, 9.557, 0.539], [3.944, 9.296, 6.213], [2.405, 2.44, 9.91], [5.668, 2.847, 10.196], [2.599, 0.688, 2.314], [0.229, 5.094, 5.791], [2.032, 8.732, 3.855], [3.685, 3.455, 2.174], [5.87, 5.085, 2.695], [6.831, 2.562, 4.616], [8.689, 0.266, 8.307]], "Hf": [[7.294, 5.37, 5.578], [1.146, 0.567, 7.161], [0.525, 6.674, 0.379], [6.148, 0.21, 2.335], [9.464, 7.705, 4.315], [9.679, 3.823, 8.746], [9.626, 0.551, 3.953], [4.21, 5.675, 0.229], [9.586, 7.517, 7.826], [2.419, 5.859, 3.359]], "O": [[0.102, 6.836, 6.155], [8.269, 3.216, 9.919], [2.813, 2.592, 5.402], [6.289, 3.485, 5.971], [5.339, 3.8, 1.453], [7.146, 3.978, 3.637], [0.057, 8.691, 0.592], [0.982, 4.133, 7.231], [5.308, 4.425, 9.361], [4.057, 4.587, 7.144], [5.459, 7.059, 9.395], [5.567, 8.795, 5.527], [4.547, 0.698, 6.504], [0.453, 1.435, 5.52], [2.086, 9.345, 2.211], [5.214, 6.604, 1.735], [2.307, 6.345, 1.212], [8.451, 0.403, 2.204], [0.031, 3.632, 4.741], [0.692, 3.249, 10.167], [3.195, 10.046, 4.608], [7.43, 5.706, 1.897], [6.059, 6.244, 4.253], [4.392, 10.32, 1.512], [5.767, 1.275, 4.061], [1.973, 0.967, 0.629], [3.168, 6.303, 8.975], [2.359, 9.369, 7.101], [3.013, 3.841, 0.555], [7.042, 8.808, 0.706], [8.901, 4.344, 6.675], [7.296, 0.106, 7.125], [2.89, 9.169, 9.745], [9.477, 1.876, 7.706], [8.694, 7.986, 2.388], [5.446, 9.915, 9.006], [3.431, 7.543, 4.049], [6.17, 2.361, 8.393], [3.572, 1.93, 3.058], [1.026, 1.319, 3.08], [8.979, 5.697, 4.239], [8.036, 7.444, 6.083], [0.955, 7.224, 3.483], [6.591, 1.605, 0.894], [8.323, 9.488, 4.649], [0.466, 9.34, 4.522], [8.826, 0.428, 10.087], [6.136, 8.656, 3.014], [8.371, 1.846, 4.959], [6.296, 5.657, 7.27], [0.992, 7.585, 8.845], [9.227, 2.979, 2.074], [7.991, 8.483, 8.632], [4.005, 7.719, 7.134], [10.112, 5.288, 1.641], [9.603, 5.863, 9.182], [4.13, 4.754, 3.308], [2.02, 1.793, 8.321], [10.012, 9.617, 7.651], [1.99, 5.208, 5.195], [4.157, 1.818, 9.886], [1.773, 3.804, 2.771]]}}, "structure_relaxed_by_dft": {"cubic_cell_side_angstrom": 10.337, "positions_angstrom": {"Al": [[2.584, 4.052, 6.463], [6.941, 7.418, 1.915], [9.505, 2.674, 6.047], [6.44, 8.467, 9.412], [8.764, 9.359, 1.031], [4.019, 1.323, 4.82], [8.354, 1.905, 0.791], [1.424, 2.664, 4.211], [0.475, 3.63, 1.532], [5.164, 7.728, 4.126], [5.786, 0.813, 7.73], [2.662, 7.967, 8.355], [4.136, 0.09, 10.108], [7.229, 9.061, 5.945], [5.66, 3.915, 7.615], [8.645, 4.697, 2.695], [4.703, 6.265, 7.888], [1.596, 9.56, 0.525], [3.939, 9.285, 6.204], [2.41, 2.443, 9.907], [5.673, 2.856, 10.188], [2.601, 0.682, 2.32], [0.226, 5.092, 5.792], [2.029, 8.723, 3.841], [3.69, 3.455, 2.17], [5.874, 5.085, 2.691], [6.822, 2.557, 4.614], [8.689, 0.237, 8.309]], "Hf": [[7.295, 5.37, 5.579], [1.148, 0.575, 7.157], [0.494, 6.685, 0.413], [6.162, 0.196, 2.326], [9.461, 7.708, 4.314], [9.662, 3.83, 8.743], [9.617, 0.561, 3.948], [4.203, 5.688, 0.233], [9.591, 7.514, 7.84], [2.4, 5.843, 3.356]], "O": [[0.089, 6.833, 6.154], [8.253, 3.224, 9.921], [2.811, 2.586, 5.404], [6.277, 3.487, 5.962], [5.338, 3.811, 1.444], [7.143, 3.971, 3.63], [0.053, 8.718, 0.578], [0.969, 4.134, 7.239], [5.291, 4.43, 9.35], [4.055, 4.588, 7.137], [5.472, 7.059, 9.405], [5.555, 8.789, 5.507], [4.549, 0.689, 6.496], [0.452, 1.431, 5.513], [2.084, 9.337, 2.198], [5.221, 6.614, 1.743], [2.293, 6.356, 1.202], [8.442, 0.401, 2.205], [0.027, 3.629, 4.744], [0.688, 3.248, 10.154], [3.187, 10.043, 4.596], [7.44, 5.704, 1.895], [6.058, 6.234, 4.251], [4.394, 10.313, 1.518], [5.764, 1.268, 4.053], [1.982, 0.972, 0.629], [3.178, 6.3, 8.967], [2.35, 9.357, 7.093], [2.995, 3.849, 0.565], [7.031, 8.83, 0.717], [8.889, 4.336, 6.672], [7.298, 0.092, 7.122], [2.9, 9.177, 9.735], [9.482, 1.864, 7.707], [8.709, 7.98, 2.362], [5.455, 9.923, 9.007], [3.423, 7.534, 4.036], [6.164, 2.361, 8.384], [3.566, 1.935, 3.061], [1.024, 1.32, 3.073], [8.975, 5.693, 4.24], [8.019, 7.444, 6.095], [0.944, 7.219, 3.472], [6.586, 1.615, 0.903], [8.328, 9.483, 4.652], [0.465, 9.339, 4.501], [8.821, 0.441, 10.083], [6.16, 8.648, 3.028], [8.362, 1.846, 4.961], [6.301, 5.65, 7.275], [1.001, 7.57, 8.871], [9.224, 2.966, 2.067], [8.011, 8.501, 8.661], [4.021, 7.723, 7.141], [10.121, 5.268, 1.666], [9.588, 5.868, 9.199], [4.126, 4.767, 3.293], [2.039, 1.798, 8.314], [10.028, 9.604, 7.656], [1.987, 5.199, 5.2], [4.162, 1.828, 9.897], [1.771, 3.8, 2.779]]}}, "run_times": ["melt and quench on the learned potential PET-MAD-S 1.6 (with VASP's single points, to correct its pressure), 6 runs (97 to 100 atoms): 5,153 to 7,030 s each on 4 vCPUs (AMD EPYC).", "r²SCAN+rVV10 relaxation in VASP, 6 runs (97 to 100 atoms): 212 to 394 s each on 16 vCPUs (AMD EPYC, Intel Xeon).", "r²SCAN response to a field in VASP, 4 runs (100 atoms): 633 to 952 s each on 16 vCPUs (AMD EPYC, Intel Xeon).", "r²SCAN+rVV10 force constants in VASP, 4 runs (100 atoms): 414 to 661 s each on 16 vCPUs (AMD EPYC, Intel Xeon).", "r²SCAN+rVV10 elastic constants in VASP, 6 runs (97 to 100 atoms): 595 to 1,311 s each on 16 vCPUs (AMD EPYC).", "HSE06 levels in VASP, 4 runs (100 atoms): 147 to 267 s each on 16 vCPUs (AMD EPYC, Intel Xeon).", "r²SCAN optical spectrum in VASP, 4 runs (100 atoms): 359 to 614 s each on 16 vCPUs (AMD EPYC, Intel Xeon)."]}